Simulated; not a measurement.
{"material": "amorphous Si₆₉Ca₃₁ oxynitride with 45% N", "nominal_atomic_percent": {"Ca": 13.03, "N": 26.09, "O": 31.89, "Si": 29.0}, "how_its_cells_were_made": "The learned potential PET-MAD-S 1.6 cooled 6 melts of about 100 atoms (starting temperature 3600 to 4100 K) at 80 to 90 K/ps, with its pressure corrected to DFT's, to 45% of their starting temperature, and then to 300 K in a few ps. VASP, in r²SCAN+rVV10 without spin, then relaxed each glass's atoms and volume at 0 K. Springs kept the hot anions from pairing. So fast a quench leaves more disorder than a real glass has, and the composition may really crystallise or unmix.", "cell": "Number 6 of 6. One cell's values scatter about the glass's.", "atoms_in_the_cell": {"Ca": 13, "N": 26, "O": 32, "Si": 29}, "structure": {"method": "A learned potential's quench, last relaxed in r²SCAN+rVV10 by our DFT code.", "cubic_cell_side_angstrom": 10.916, "positions_angstrom": {"Ca": [[4.96, 4.6, 6.04], [3.25, 5.92, 0.63], [9.03, 6.76, 1.68], [1.06, 9.4, 6.29], [8.29, 0.47, 7.64], [1.84, 2.91, 2.09], [8.6, 4.96, 6.54], [5.35, 8.81, 2.67], [9.91, 1.28, 4.73], [4.94, 10.64, 6.04], [2.07, 5.94, 3.94], [2.55, 3.13, 8.74], [5.3, 2.24, 0.28]], "N": [[4.48, 6.98, 9.2], [7.42, 1.08, 5.46], [5.1, 4.59, 10.73], [10.64, 6.54, 10.89], [0.18, 2.41, 8.52], [0.45, 3.19, 3.87], [4.7, 2.11, 6.02], [8.17, 9.65, 9.36], [3.92, 4.82, 8.11], [6.11, 3.3, 3.99], [5.87, 8.46, 5.36], [10.74, 5.43, 8.17], [3.81, 1.34, 9.56], [7.22, 3.41, 1.32], [9.98, 4.19, 1.48], [1.73, 2.2, 6.21], [0.29, 7.2, 5.69], [3.3, 3.72, 4.29], [1.61, 5.2, 1.86], [5.66, 0.05, 3.55], [8.95, 4.04, 9.86], [8.59, 6.79, 8.89], [3.72, 10.47, 1.81], [8.38, 6.97, 5.04], [1.03, 4.1, 10.34], [4.08, 9.79, 9.12]], "O": [[10.5, 0.37, 6.75], [8.73, 3.68, 3.78], [7.95, 9.61, 4.3], [7.81, 10.1, 1.11], [3.39, 8.26, 0.39], [1.77, 0.17, 8.09], [4.82, 4.77, 2.18], [6.63, 5.16, 8.62], [5.94, 8.68, 10.87], [10.17, 8.17, 3.24], [10.3, 5.75, 3.63], [3.09, 0.96, 4.16], [1.4, 8.98, 2.02], [1.96, 6.91, 7.77], [6.04, 0.43, 7.86], [1.89, 10.37, 10.68], [7.1, 5.52, 2.55], [0.39, 10.32, 4.25], [3.28, 9.12, 5.81], [9.08, 1.63, 0.57], [4.25, 2.2, 2.26], [8.22, 8.92, 6.88], [10.29, 10.52, 1.83], [10.43, 8.26, 8.47], [8.3, 0.88, 2.98], [4.05, 6.67, 6.31], [1.42, 4.86, 6.04], [7.32, 5.92, 0.18], [3.88, 7.42, 3.79], [6.17, 0.3, 10.41], [6.93, 3.58, 6.47], [10.1, 3.36, 6.12]], "Si": [[2.74, 10.9, 9.4], [0.7, 1.32, 7.42], [7.23, 0.16, 4.07], [3.22, 2.24, 5.24], [0.68, 3.44, 5.56], [5.11, 5.28, 9.23], [4.59, 3.56, 3.24], [7.53, 8.39, 5.4], [0.45, 5.12, 0.64], [7.9, 5.45, 9.62], [7.34, 3.94, 3.02], [8.73, 8.44, 8.38], [4.27, 7.96, 5.28], [6.25, 4.92, 1.08], [5.1, 0.3, 9.11], [10.71, 3.89, 9.16], [4.19, 0.61, 2.97], [10.32, 6.77, 9.27], [9.97, 7.11, 4.56], [10.21, 4.18, 3.18], [7.11, 9.85, 10.57], [6.34, 2.38, 5.56], [0.77, 6.13, 6.9], [4.5, 8.44, 10.05], [2.56, 9.6, 1.06], [8.89, 0.34, 1.56], [0.14, 9.53, 2.91], [3.51, 6.44, 7.84], [8.81, 3.29, 0.55]]}}, "density": {"method": "The volume that VASP's r²SCAN+rVV10 gave after the learned potential's quench.", "known_error": "It was 4% from the measured density (root mean square) in 45 oxide glasses and dense films.", "g_per_cm3": 2.82}, "thermal_conductivity": {"method": "Calculated by the harmonic theory of Allen and Feldman, in r²SCAN+rVV10 without spin, by our plane-wave PAW DFT code. That relaxed the cell's atoms again at its volume, to 0.003 eV/Å, and found its force constants by perturbation theory, at 500 eV and Γ. They were interpolated to 4×4×4 wavevectors, with the long-ranged forces of the Born charges. A mode's diffusivity sums its couplings to the others by the heat flux, and we gave that sum's delta function a Gaussian's standard deviation of 1.5 meV, which is four spacings of the lower half of the modes. The modes have Bose–Einstein statistics, and the structure is frozen at every temperature. Anharmonicity, the long free paths of sound waves, any electrons' heat and a film's interfaces are left out.", "known_error": "It usually reads low, and it failed its check on films. For about 55 bulk oxide glasses at room temperature, it gave a median 0.8 of the measured value, and 0.65 to 1.1 for eight in ten. About a quarter of those were measured as diffusivities, which we multiplied by our own heat capacities. For 19 oxide and nitride films the median was 0.8 too, but that range was 0.5 to 1.6, and it predicted the changes between one laboratory's films no better than assuming none. In–Zn and In–Ga–Zn oxides read 0.45 to 0.75, and no oxide of Hf or Zr could be checked. Other temperatures are nearly unchecked, and the cold values can be much lower still, as Si₃N₄'s was at 100 K.", "at_300_k_w_per_m_k": 0.911, "along_x_y_and_z_at_300_k_w_per_m_k": [0.963, 0.833, 0.937], "by_temperature_w_per_m_k": {"100 K": 0.427, "150 K": 0.613, "200 K": 0.745, "250 K": 0.84, "300 K": 0.911, "400 K": 1.01, "500 K": 1.06, "600 K": 1.1}}, "dielectric_response": {"method": "Perturbation theory in r²SCAN+rVV10 by our DFT code, on a shifted 2×2×2 mesh, with the ions' part from the harmonic modes at Γ. One soft mode can dominate that part in a cell.", "known_error": "These weren't themselves checked against measurements. In 356 oxide cells both constants were a median 2% above those of a method in VASP, whose static constant erred by about 25% against measured oxides. That one was 1.6 to 1.8 times too high for five of nine films with much La or Zr, and only 0.4 to 0.6 of the four highest measured constants, those of Nb₂O₅, SrTa₂O₆, LaLuO₃ and a bismuth borate.", "electronic_dielectric_constant": 3.21, "static_dielectric_constant": 9.21, "mean_born_charges_e": {"Ca": 2.35, "N": -2.28, "O": -1.91, "Si": 3.1}}, "run_times": ["r²SCAN+rVV10 relaxation, perturbation theory with a field and Allen–Feldman sums in our DFT code (100 atoms): 401 s on 16 vCPUs (AMD EPYC)."]}